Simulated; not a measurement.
{"formula": "V2CS", "space_group": "R-3m", "property": "magnetic ordering temperature, exchange couplings and magnons", "method": {"name": "r²SCAN linear response, with a classical Monte Carlo", "program": "The DFT code and UppASD 6.0.2"}, "notes": ["The spins are turned slightly, with all the electrons free to relax, and the energy is mapped on E = −Σ J e·e over pairs of unit vectors, so a positive J favours parallel spins.", "The Curie–Weiss temperature is much rougher than an ordering temperature, and can have the wrong sign where couplings compete.", "A coupling's neighbours are the number of such pairs that an atom of its first site has, on average.", "The remaining notes are on the crystal's structure and ground state.", "r²SCAN can give a metal moments that are too large, or that the real one lacks, and can choose the wrong order."], "caution": "Some of these results are doubtful; see the notes after them.", "structure": {"cell": {"a": 3.116, "c": 16.482}, "sites": [["V", "6c", 0, 0, 0.2729], ["C", "3a", 0, 0, 0], ["S", "3b", 0, 0, 0.5]], "relaxed_in": "r²SCAN", "starting_structure": "a calculated one from the Alexandria database"}, "values": {"neel_temperature_K": 319, "mean_field_temperature_K": 390, "curie_weiss_temperature_K": -120, "model_keeps_the_order": true, "magnon_bandwidth_meV": 355, "fastest_magnon_speed_km_per_s": 76, "mean_spins_with_what_they_induce_μB": {"V": 0.83}, "chief_couplings": [{"pair": "V–V", "distance_Å": 2.68, "neighbours": 3, "spins": "opposed", "J_meV": -18.3}, {"pair": "V–V", "distance_Å": 3.12, "neighbours": 6, "spins": "parallel", "J_meV": -5.2}, {"pair": "V–V", "distance_Å": 3.94, "neighbours": 3, "spins": "parallel", "J_meV": 7.6}, {"pair": "V–V", "distance_Å": 4.11, "neighbours": 3, "spins": "opposed", "J_meV": -10.0}, {"pair": "V–V", "distance_Å": 5.02, "neighbours": 3, "spins": "parallel", "J_meV": 2.6}, {"pair": "V–V", "distance_Å": 6.23, "neighbours": 6, "spins": "parallel", "J_meV": 1.5}]}, "ground_state": {"method": "r²SCAN", "program": "dft", "energy_above_hull_meV_per_atom": 170, "magnetic_order": "antiferromagnetic"}, "notes_on_the_results": {"notes": ["The state that began with all its spins parallel has lost its moments, and lies 20 meV per spin above this order in r²SCAN, which is far less than parallel spins do in the model. So its spins don't follow the model, and none of these values can be relied on.", "In this calculation it is a metal.", "All of one atom's couplings add up to: V +101 meV. In such a sum each counts as positive where it favours this order. The model fades them out between 12 and 24 Å, and each sum is of the faded ones, though the chief couplings are given whole. In the model, parallel spins lie 66 meV per spin above this order, with the structure held.", "In the model this order is stable against every small turn, so no spiral, canting or other order lies lower.", "Moments this small change their size as they turn, which the model leaves out, so the temperatures may be wrong by a factor of two or more. Couplings that oppose this order cancel 42% of those that favour it. The Monte Carlo's figure is sensitive to errors in that share.", "The magnons are from linear spin-wave theory without anisotropy. The higher magnons would be broadened by the electrons' spin flips. The model holds these small moments at a fixed size, so its magnons may be far off.", "The response is on a k-mesh of 1,024 points, with a smearing of 0.1 eV.", "A metal's distant couplings converge slowly. In our test on 142 metals of up to 16 atoms, by the force theorem, a k-mesh 1.5 times as fine, with the couplings faded out by 36 Å, changed the mean-field temperature by a median 1%. It changed those stiffnesses and magnon speeds that we would give as values by a median 3%, and one in ten by over 14%, and it reversed the order's stability against small turns in 9 of the metals."]}, "run_times": {"this_property": ["r²SCAN single point (8 atoms, 196 k-points, spin-polarised, light settings): 6 s on 4 vCPUs (Intel Xeon).", "r²SCAN single point with exchange couplings (8 atoms, 1,024 k-points, spin-polarised): 9.8 min on 4 vCPUs (Intel Xeon).", "UppASD, classical Heisenberg Monte Carlo temperature scan with the model's ground state and spin waves (4 spins and 5,062 couplings per cell, supercells of some thousands of spins): 10 min on 4 vCPUs (AMD EPYC).", "Together these used 81 vCPU-minutes."]}}